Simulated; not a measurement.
{"material": "amorphous SiO₂/largely crystalline HfO₂ with an oxide layer of In", "family": "dipole layers between amorphous silica and largely crystalline hafnia", "design": {"dopant": "In", "codopant": null, "share": 50}, "added_cations_1e14_per_cm2": {"In": 7.26}, "method": "Learned potentials made this structure. NEP89 quenched the two films, and PET-MAD relaxed them, and then, with every mass set to 25 u, melted the middle of the stack at 5000 K, held it at 3200 K for 4.5 ps, cooled it to 1400 K in 9 ps and then to 100 K, and relaxed it. r²SCAN at 500 eV (PAW, Γ point, dipole correction) then relaxed it for up to 12 steps, towards 0.12 eV/Å. Atoms tagged 0 stayed where the potentials put them, and those tagged 2 moved as one body. The undoped stacks' and crystalline oxides' values were calculated beforehand in the DFT code, with the same PAW files. A threshold shift is the vacuum step of a blank, which is the same stack with a layer of HfO₂, less this stack's.", "check_against_measurements": "This method missed its check: for six elements, differences between mean shifts were 0.32 V off, where 0.25 was allowed and predicting no change gives 0.44. That supports a large change's direction, and not its size. The other quantities are unchecked. No measured shift was compared for In.", "limits": "There is no silicon channel, gate metal or fixed charge, and the layer was put at the interface by hand. The potentials have no explicit long-range electrostatics. PET-MAD's energies favour large dipoles more than r²SCAN's do, so it probably exaggerates differences between layers. The slab's free faces can set its gap. The melt's height is fixed by an assumed volume for each oxide, which the added thickness mostly repeats.", "note": "This is one small glass. Its step scatters from glass to glass by 0.6 to 1.2 V, depending on the layer, so only the mean of many is a prediction. A state's shares are as the DFT code divides it among the atoms, and another division would give other shares.", "zero_of_the_shifts": "The blank only adds HfO₂ to HfO₂, which should shift nothing, yet its vacuum step lies 0.26 ± 0.05 V from that of the stack with no layer, for an unknown cause. So the zero of these shifts is unsure by about that much, and those from the blank were mostly more negative than the measured ones. This layer's mean shift is negative from the blank and positive from the stack with no layer, so the calculation doesn't show which way it moves a threshold.", "threshold_shift_of_all_cells_V": {"mean": -0.026, "standard_error": 0.066, "cells": 124, "mean_from_the_stack_with_no_layer": 0.25}, "r2SCAN": {"vacuum_step_hafnia_less_silica_eV": -1.707, "slab_gap_eV": 3.123, "highest_filled_state_shares": {"O": 0.96, "Si": 0.02, "Hf": 0.01, "In": 0.01}, "lowest_empty_state_shares": {"O": 0.57, "Si": 0.03, "Hf": 0.06, "In": 0.35}, "threshold_shift_V": 0.356, "largest_force_left_eV_per_angstrom": 0.117, "dopants": {"In": {"effective_coordination_number": 4.67, "oxygen_bond_angstrom": 2.114, "share_of_its_oxygens_on_Si": 0.36, "share_of_its_oxygens_on_Hf": 0.71}}, "Si_O_Si_bridges": 42, "oxygens_on_one_Si": 12, "O_O_bonds": 0}, "structure_from_the_learned_potentials": {"cell_angstrom": [10.5, 10.5, 29.0], "elements": "O O O O Si O O Si O Si O Si O O O O O Si Si O O Si Si Si O Si O O O Si O O O Si Si O O O Si O Si O O Si O Si O O Si O O O O O Si O O O O O O Si O Si Si O O O Si O O Si O O Hf O O O O O Hf O Hf Hf O O O Hf Hf O Hf Hf O O Hf Hf O O O O O O O O O Hf O O Hf Hf O O O O O O O Hf O O O Hf Hf Hf O Hf Hf O O O Hf O O O Hf O O O Hf O Hf O Hf O In In O In O In In O O In In O O O O O O O In O", "tags": "11101010110011101010101001111111010100000111000000000001100111001111000111221212221211212222211111112212122121221211212111211122221221122111212211111111111111111111", "positions_angstrom": [[2.207, 5.046, 14.494], [8.016, 8.462, 9.673], [10.136, 2.253, 12.132], [5.884, 2.443, 5.596], [2.722, 0.522, 12.93], [0.564, 1.267, 5.511], [9.077, 0.424, 14.364], [8.22, 1.629, 8.396], [8.388, 5.98, 9.623], [3.457, 5.45, 13.477], [4.979, 0.571, 7.361], [3.121, 4.092, 7.779], [2.182, 3.473, 17.029], [0.582, 9.187, 9.814], [1.484, 10.329, 12.06], [8.508, 2.124, 5.356], [9.424, 10.063, 11.391], [9.2, 8.319, 5.973], [1.699, 8.31, 9.093], [8.0, 7.351, 5.367], [5.542, 0.881, 9.93], [5.835, 0.018, 8.614], [8.538, 8.685, 11.172], [1.862, 1.843, 8.873], [3.276, 1.653, 5.727], [4.396, 8.012, 9.046], [8.541, 2.179, 9.892], [3.274, 4.844, 9.215], [8.677, 4.358, 11.583], [2.171, 4.904, 16.144], [6.818, 6.096, 12.055], [1.832, 6.865, 9.871], [7.012, 6.582, 7.644], [8.223, 5.894, 11.261], [3.934, 6.487, 6.266], [3.154, 9.018, 9.297], [9.583, 1.3, 7.593], [5.411, 6.386, 5.571], [4.66, 1.943, 6.546], [0.157, 7.94, 5.324], [6.974, 6.236, 6.043], [7.105, 4.072, 14.893], [3.167, 2.01, 9.797], [8.796, 2.721, 11.414], [1.915, 0.639, 7.781], [9.534, 1.0, 5.989], [1.792, 3.168, 7.911], [2.84, 7.321, 5.406], [8.152, 7.243, 8.604], [7.395, 0.229, 8.208], [2.162, 9.77, 5.52], [4.149, 7.168, 7.707], [7.429, 4.682, 5.724], [3.195, 5.057, 6.491], [1.643, 8.293, 5.903], [5.054, 3.075, 11.38], [4.431, 6.962, 10.296], [9.048, 9.944, 5.722], [7.467, 2.858, 7.638], [9.111, 7.25, 11.73], [2.991, 5.374, 11.894], [4.436, 1.746, 10.768], [4.41, 3.12, 7.635], [1.981, 0.748, 6.136], [3.112, 5.953, 10.375], [0.714, 1.302, 9.916], [5.671, 8.939, 8.843], [3.239, 10.03, 14.107], [7.337, 3.072, 6.03], [9.196, 7.953, 7.576], [1.437, 8.235, 7.5], [0.456, 10.465, 10.824], [8.983, 8.756, 17.849], [0.406, 8.955, 19.974], [2.208, 0.504, 23.248], [0.456, 6.903, 23.672], [5.558, 3.536, 17.759], [2.211, 9.751, 21.664], [9.698, 0.842, 18.242], [5.709, 9.758, 21.661], [9.207, 0.505, 23.246], [5.708, 7.231, 21.861], [9.079, 9.88, 19.573], [5.708, 0.508, 23.245], [7.297, 5.657, 19.135], [8.839, 3.482, 17.728], [5.708, 1.981, 21.855], [7.425, 0.21, 13.337], [7.459, 8.345, 22.144], [7.459, 4.462, 23.618], [5.708, 5.757, 23.249], [0.46, 3.09, 22.146], [3.959, 4.462, 23.621], [0.209, 3.283, 19.542], [7.506, 7.236, 17.983], [5.382, 0.073, 15.804], [4.528, 6.237, 19.202], [3.549, 5.674, 16.599], [6.389, 9.226, 14.476], [3.932, 9.228, 16.587], [0.458, 4.46, 23.618], [9.209, 7.226, 21.852], [2.157, 0.916, 18.57], [7.461, 6.905, 23.671], [7.544, 8.478, 19.998], [7.459, 3.095, 22.144], [2.208, 7.223, 21.858], [2.121, 8.013, 18.129], [3.957, 8.343, 22.148], [9.117, 4.559, 19.542], [7.459, 9.712, 23.619], [0.457, 9.71, 23.615], [7.382, 3.324, 20.019], [2.208, 1.973, 21.857], [7.475, 0.56, 19.741], [3.997, 8.872, 19.953], [3.956, 6.903, 23.676], [5.538, 4.628, 19.592], [9.209, 1.976, 21.857], [9.818, 6.329, 19.004], [4.064, 3.234, 19.931], [0.293, 2.467, 17.597], [3.958, 3.094, 22.146], [4.228, 7.406, 17.632], [0.731, 0.991, 16.084], [2.212, 9.604, 19.457], [2.208, 5.754, 23.25], [5.708, 4.509, 21.663], [3.958, 1.653, 23.672], [3.96, 9.712, 23.621], [3.707, 2.221, 18.12], [7.457, 1.655, 23.67], [9.206, 9.754, 21.661], [5.076, 0.891, 18.733], [5.851, 9.811, 19.596], [9.209, 4.503, 21.66], [0.458, 1.652, 23.676], [7.588, 2.022, 12.304], [0.201, 7.338, 17.494], [5.961, 1.256, 14.185], [9.208, 5.756, 23.244], [10.286, 3.284, 15.627], [0.459, 8.34, 22.143], [2.21, 4.502, 21.665], [5.429, 4.705, 15.968], [9.33, 10.29, 16.328], [7.207, 9.101, 12.049], [6.028, 3.173, 13.179], [4.171, 1.55, 16.308], [0.21, 1.949, 14.088], [7.192, 2.035, 18.254], [8.797, 6.576, 16.513], [5.98, 6.543, 16.742], [5.956, 7.643, 13.141], [2.125, 9.932, 15.816], [0.389, 8.803, 16.056], [2.164, 1.877, 13.566], [3.989, 0.711, 11.94], [4.569, 4.36, 14.03], [5.945, 8.602, 18.002], [7.167, 0.549, 16.723], [4.15, 6.9, 13.723], [8.82, 4.652, 15.863], [0.871, 5.703, 16.637]]}, "structure_after_r2SCAN": {"cell_angstrom": [10.5, 10.5, 29.0], "elements": "O O O O Si O O Si O Si O Si O O O O O Si Si O O Si Si Si O Si O O O Si O O O Si Si O O O Si O Si O O Si O Si O O Si O O O O O Si O O O O O O Si O Si Si O O O Si O O Si O O Hf O O O O O Hf O Hf Hf O O O Hf Hf O Hf Hf O O Hf Hf O O O O O O O O O Hf O O Hf Hf O O O O O O O Hf O O O Hf Hf Hf O Hf Hf O O O Hf O O O Hf O O O Hf O Hf O Hf O In In O In O In In O O In In O O O O O O O In O", "tags": "11101010110011101010101001111111010100000111000000000001100111001111000111221212221211212222211111112212122121221211212111211122221221122111212211111111111111111111", "positions_angstrom": [[2.02, 5.153, 14.334], [7.984, 8.468, 9.655], [10.117, 2.361, 12.015], [5.884, 2.443, 5.596], [2.698, 0.572, 12.825], [0.564, 1.267, 5.511], [8.946, 0.574, 14.156], [8.22, 1.629, 8.396], [8.408, 6.001, 9.628], [3.306, 5.494, 13.357], [4.979, 0.571, 7.361], [3.121, 4.092, 7.779], [1.997, 3.665, 16.859], [0.536, 9.197, 9.785], [1.448, 10.349, 12.005], [8.508, 2.124, 5.356], [9.376, 10.105, 11.337], [9.2, 8.319, 5.973], [1.669, 8.331, 9.08], [8.0, 7.351, 5.367], [5.577, 0.916, 9.916], [5.835, 0.018, 8.614], [8.481, 8.735, 11.151], [1.862, 1.843, 8.873], [3.276, 1.653, 5.727], [4.364, 8.024, 9.042], [8.538, 2.23, 9.858], [3.267, 4.855, 9.194], [8.608, 4.432, 11.598], [1.968, 5.082, 15.973], [6.734, 6.163, 12.004], [1.773, 6.874, 9.821], [7.012, 6.582, 7.644], [8.166, 5.959, 11.255], [3.934, 6.487, 6.266], [3.123, 9.029, 9.302], [9.583, 1.3, 7.593], [5.411, 6.386, 5.571], [4.66, 1.943, 6.546], [0.157, 7.94, 5.324], [6.974, 6.236, 6.043], [6.967, 4.292, 14.693], [3.168, 2.003, 9.766], [8.75, 2.81, 11.357], [1.915, 0.639, 7.781], [9.534, 1.0, 5.989], [1.792, 3.168, 7.911], [2.84, 7.321, 5.406], [8.152, 7.243, 8.604], [7.395, 0.229, 8.208], [2.162, 9.77, 5.52], [4.149, 7.168, 7.707], [7.429, 4.682, 5.724], [3.195, 5.057, 6.491], [1.643, 8.293, 5.903], [5.015, 3.138, 11.286], [4.371, 6.98, 10.298], [9.048, 9.944, 5.722], [7.467, 2.858, 7.638], [9.041, 7.31, 11.748], [2.845, 5.368, 11.8], [4.444, 1.773, 10.718], [4.41, 3.12, 7.635], [1.981, 0.748, 6.136], [3.051, 5.974, 10.319], [0.694, 1.319, 9.889], [5.642, 8.95, 8.873], [3.207, 10.092, 14.016], [7.337, 3.072, 6.03], [9.196, 7.953, 7.576], [1.437, 8.235, 7.5], [0.412, 10.482, 10.777], [8.781, 8.94, 17.575], [0.198, 9.128, 19.669], [1.992, 0.696, 22.944], [0.24, 7.095, 23.368], [5.35, 3.715, 17.483], [1.995, 9.943, 21.36], [9.534, 1.027, 18.008], [5.493, 9.95, 21.356], [8.991, 0.698, 22.942], [5.492, 7.423, 21.557], [8.871, 10.069, 19.293], [5.492, 0.7, 22.941], [7.09, 5.828, 18.811], [8.667, 3.681, 17.462], [5.492, 2.173, 21.551], [7.274, 0.322, 13.196], [7.243, 8.537, 21.84], [7.243, 4.655, 23.313], [5.492, 5.95, 22.945], [0.244, 3.283, 21.842], [3.743, 4.654, 23.317], [0.003, 3.485, 19.311], [7.306, 7.424, 17.684], [5.197, 0.218, 15.649], [4.365, 6.457, 19.001], [3.327, 5.877, 16.421], [6.212, 9.347, 14.362], [3.676, 9.465, 16.537], [0.242, 4.653, 23.313], [8.993, 7.418, 21.547], [1.975, 1.087, 18.323], [7.245, 7.097, 23.367], [7.325, 8.668, 19.702], [7.243, 3.287, 21.839], [1.992, 7.416, 21.554], [1.915, 8.119, 17.914], [3.741, 8.535, 21.844], [8.901, 4.766, 19.263], [7.243, 9.905, 23.315], [0.241, 9.902, 23.311], [7.172, 3.518, 19.728], [1.992, 2.166, 21.552], [7.277, 0.751, 19.46], [3.805, 9.056, 19.641], [3.74, 7.096, 23.372], [5.336, 4.81, 19.303], [8.993, 2.169, 21.553], [9.578, 6.544, 18.748], [3.861, 3.419, 19.646], [0.106, 2.664, 17.387], [3.742, 3.286, 21.842], [4.013, 7.596, 17.434], [0.566, 1.181, 15.883], [2.011, 9.769, 19.166], [1.992, 5.946, 22.946], [5.492, 4.701, 21.358], [3.742, 1.846, 23.368], [3.744, 9.904, 23.317], [3.511, 2.396, 17.84], [7.241, 1.847, 23.366], [8.99, 9.946, 21.357], [4.925, 1.084, 18.404], [5.656, 10.005, 19.296], [8.993, 4.696, 21.356], [0.242, 1.844, 23.371], [7.527, 2.12, 12.211], [0.015, 7.53, 17.265], [5.828, 1.386, 14.044], [8.992, 5.949, 22.94], [10.166, 3.47, 15.413], [0.243, 8.532, 21.839], [1.994, 4.695, 21.361], [5.254, 4.915, 15.738], [9.157, 10.469, 16.099], [7.123, 9.154, 11.976], [5.97, 3.322, 13.067], [3.932, 1.696, 16.041], [0.175, 2.104, 13.936], [7.009, 2.24, 17.973], [8.604, 6.781, 16.228], [5.759, 6.755, 16.47], [5.837, 7.715, 13.068], [1.954, 10.154, 15.635], [0.231, 8.998, 15.852], [2.137, 1.937, 13.432], [3.988, 0.715, 11.862], [4.371, 4.371, 13.906], [5.773, 8.828, 17.677], [7.024, 0.745, 16.491], [4.036, 6.926, 13.594], [8.721, 4.861, 15.591], [0.638, 5.864, 16.418]]}, "run_times": ["melt and quench of 2 cells with the learned potential PET-MAD, 64 runs (164 atoms): 2,241 to 4,167 s each on 4 vCPUs (AMD EPYC, Intel Xeon).", "r²SCAN relaxation, 127 runs (164 atoms): 98 to 1,196 s each on 16 vCPUs (AMD EPYC, Intel Xeon).", "HSE06 single point, 4 runs (164 atoms): 420 to 508 s each on 16 vCPUs (AMD EPYC)."]}